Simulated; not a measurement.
{"formula": "SrRhAgP", "space_group": "P4/nmm", "property": "orbital make-up of the electronic states", "method": {"name": "r²SCAN, with Löwdin's projections of the states", "program": "our DFT code", "known_error": "In our tests on 61 crystals, our DFT code and VASP agreed within 0.05 eV on a centre and 1 point on a share nine times in ten, but another choice of orbitals often changes a share by 10 to 60% of itself, and typically moves a centre by 0.1 eV, or by 0.3 for an early metal's d and 0.7 for a metal's p."}, "notes": ["Our DFT code projects the states on free atoms' orbitals, made orthogonal by Löwdin's method, and our own script averages over energy, so counts and shares are approximate.", "A shell's centre is the mean energy of the middle 80% of its filled states, over all its element's atoms, and its marks are the means around their 10% and 90% points. Its count includes its share of the bonds, so a formally empty shell has one too.", "Energies are from the Fermi level, and states are counted down to −12 eV, or −17 for P 3p. A shell may have gaps between its marks, so its centre is a mean and needn't be a level. Weight in a distant band can pull a mark far out, and the centre too.", "Densities of states are of both spins, and are converged to about 5%, except beside narrow peaks and in dips. Those at the Fermi level are averaged over about 0.1 eV, so beside a steep edge they take in its tail.", "The rest of the states lies in shells that aren't named, such as most elements' outer s, or in no orbital, as between the atoms. Most metals' empty p shells aren't projected on, so their neighbours' counts and shares take in part of that weight.", "The empty d shell of Sr is projected on for the shares, and not for the counts.", "The d shell of Sr is wide enough to take in part of the neighbours' states, so its weight at the Fermi level can be too high."], "values": {"filled_shells": {"Rh 4d": {"electrons_per_atom": 8.3, "centre_eV": -3.86, "lower_mark_eV": -6.2, "upper_mark_eV": -1.7}, "Ag 4d": {"electrons_per_atom": 9.9, "centre_eV": -4.78, "lower_mark_eV": -5.7, "upper_mark_eV": -3.9}, "P 3p": {"electrons_per_atom": 3.9, "centre_eV": -4.5, "lower_mark_eV": -6.4, "upper_mark_eV": -1.2}}, "states_at_the_fermi_level_per_eV_per_atom": 0.35, "mean_states_per_eV_per_atom_in_ranges_from_the_fermi_level": {"−1.5 to 0 eV": 0.33, "−0.3 to 0 eV": 0.34, "0 to 0.3 eV": 0.49, "0 to 1.5 eV": 0.57}, "shares_at_the_fermi_level_percent": {"Rh 4d": 33, "Sr 4d": 23, "P 3p": 19, "Ag 4d": 2, "the rest": 23}, "states_at_the_fermi_level_per_eV_per_atom_of_its_element": {"Sr 4d": 0.33, "Rh 4d": 0.47, "Ag 4d": 0.024, "P 3p": 0.27}}, "structure": {"origin_choice": 2, "cell": {"a": 3.907, "c": 11.2}, "sites": [["Sr", "2c", 0.25, 0.25, 0.2527], ["Rh", "2a", 0.75, 0.25, 0], ["Ag", "2b", 0.75, 0.25, 0.5], ["P", "2c", 0.25, 0.25, 0.8811]], "relaxed_in": "r²SCAN", "starting_structure": "a calculated one from the Alexandria database"}, "ground_state": {"method": "r²SCAN", "program": "our DFT code", "energy_above_hull_meV_per_atom": 122, "magnetic_order": "none"}, "notes_on_the_results": {"notes": ["Within 1.5 eV of the Fermi level the density of states, per eV and atom and averaged over about 0.1 eV, is highest (0.88) at +0.80 eV. It stays above half of that from +0.08 to +0.97 eV. Within 1.5 eV of the Fermi level it is lowest (0.20) at −1.45 eV."]}, "run_times": {"this_property": ["Our DFT code, r²SCAN single point with density of states, 2 runs (8 atoms, 324 k-points, 1,734-point k-mesh for the density of states): 14 to 23 s each on 16 vCPUs (Intel Xeon).", "Of these, the runs added for the analysis of the shells (methods run: r²SCAN) used 6.1 vCPU-minutes.", "Of these, the runs added for the analysis of the Fermi level (methods run: r²SCAN) used 3.7 vCPU-minutes.", "A calculation may also rest on runs that weren't added for it."]}}